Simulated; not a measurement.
{"formula": "AuCrTe2", "space_group": "R-3m", "property": "Mössbauer parameters", "of": {"nucleus": "197Au"}, "method": {"name": "r²SCAN+rVV10", "program": "dft", "known_error": "Those of linear gold(I) were 11 to 38% too small, and those of square-planar gold(III) up to 1.9 mm/s off, most of all where the measured one is near zero. These runs use the DFT code's usual PAW data, as the ground state did."}, "notes": ["The hyperfine field rests on the calculated magnetic order, leaves out its orbital and dipolar parts, which can be as large, and isn't given as a value. It has hardly been tested at this nucleus, and may be several times off.", "Spin–orbit coupling is left out, which can move the gradients at and beside Au and Te. In our tests it moved some heavy elements' by next to nothing, and Bi's in Bi₂Se₃ by over half.", "The gradients are those of the magnetic state, whose order, uneven filling of the orbitals or slight distortion can give a site a gradient or an asymmetry that the structure's symmetry forbids.", "The remaining notes are on the crystal's structure and ground state.", "r²SCAN+rVV10 can choose the wrong magnetic order, or give one to a crystal that really has none."], "caution": "The crystal's structure or ground state is in some doubt; see the notes after the results.", "structure": {"cell": {"a": 4.002, "c": 24.02}, "sites": [["Au", "3a", 0, 0, 0], ["Cr", "3b", 0, 0, 0.5], ["Te", "6c", 0, 0, 0.1069]], "relaxed_in": "r²SCAN+rVV10", "starting_structure": "a calculated one from the Alexandria database"}, "values": {"sites": {"Au": {"isomer_shift_mm_per_s": null, "quadrupole_splitting_mm_per_s": -4.51, "Vzz_1e21_V_per_m2": -42.5, "asymmetry": 0, "Vzz_axis": "along c (towards a neighbouring Te)", "contact_hyperfine_field_T": null}}}, "ground_state": {"method": "r²SCAN+rVV10", "program": "dft", "energy_above_hull_meV_per_atom": 83, "magnetic_order": "antiferromagnetic", "kind_of_order_is_decided_in_this_method": false}, "notes_on_the_results": {"notes": ["The parameters are for atoms at rest. Velocities are for the γ ray of 77.3 keV. The splitting has the sign of eQVzz, for the ground level's tabulated quadrupole moment Q of +547 mb (Stone, IAEA, INDC(NDS)-0833, 2021).", "At Au the isomer shift comes out as +2.04 mm/s.", "At Au the calculation gives a contact hyperfine field of zero.", "By Löwdin's projections in the DFT code, Au's d orbitals hold 9.78 electrons, and dxy + dx²−y² − (dxz + dyz)/2 − dz² is +0.17, with z along the axis of Vzz. These counts move charge from anions to cations, so they compare only between sites with like neighbours, and to about 0.03 electron. A positive imbalance makes Vzz more positive, but uneven p orbitals, which aren't counted, often outweigh it.", "The isomer shift is against a source in Pt, from the density at the nucleus by a straight line that is fitted to the measured shifts of 12 sites. It misses those by nearly a fifth of their range, so the shift isn't given as a value.", "The remaining notes are on the crystal's structure and ground state.", "The magnetic order is undecided, since the lowest states are too close to rank with confidence.", "Calculated moments can open a gap as narrow as this crystal's in one that is really a metal, as r²SCAN's do in TaSe₂, though a real gap may also be wider."]}, "run_times": {"this_property": ["r²SCAN+rVV10 single point with electric field gradients (8 atoms, 2,000 k-points, spin-polarised): 92 s on 16 vCPUs (Intel Xeon).", "r²SCAN+rVV10 single point with electric field gradients on a coarser k-mesh as a check (8 atoms, 1,024 k-points, spin-polarised): 78 s on 16 vCPUs (Intel Xeon).", "r²SCAN+rVV10 single point (8 atoms, 1,323 k-points, spin-polarised): 60 s on 16 vCPUs (AMD EPYC).", "Together these used 61 vCPU-minutes."]}}